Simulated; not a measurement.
{"formula": "Tl3Tb2HoSe6", "space_group": "C2/m", "property": "relaxed structure and formation energy", "method": {"name": "r²SCAN+rVV10", "program": "our DFT code"}, "notes": ["A learned potential took the relaxation's first steps, and DFT finished it. No distortion of lower symmetry was looked for, except any that an order of spins or orbitals brings, so the crystal may be unstable against one.", "The values with spin–orbit coupling rest on a further run, with no atom moved. All the others leave it out. In our tests on six compounds, our DFT code and VASP differed by 0.01 eV per atom on average in the coupling's effect on the formation energy.", "The hull is built from a list of measured and predicted phases of these elements, in the same method. Most of those were relaxed by a learned potential and then loosely by DFT, which in a few left the potential's cell as it was.", "A label such as Tl1 counts that element's sites, in the structure's order.", "Our list of phases has no other structure of this formula, so none was compared.", "Tb and Ho are calculated as trivalent, with their 4f electrons held in the core, so those moments and levels are left out. Their PAW files are pslibrary's, regenerated with an added f projector that was set by agreement with VASP.", "Holding 4f in the core leaves false steps in formation energy from one lanthanide to the next. The energy above the hull mostly cancels these steps. A frozen 4f shell overstates the lanthanides' contraction. In our r²SCAN tests against measured cells, insulators' volumes were typically 2% too large with Pr or Nd and 1 to 2% too small with Dy to Tm, against 0.5% too large with Y, La or Lu.", "The gap in r²SCAN+rVV10 is typically 20 to 30% too narrow, by our tests.", "Its values with spin–orbit coupling are our DFT code's without it, plus the changes that VASP finds in r²SCAN, since our DFT code can't add it with our PAW files that hold 4f electrons in the core."], "structure": {"cell": {"a": 7.161, "b": 12.405, "c": 8.055, "beta": 107.24}, "sites": [["Tl", "2a", 0, 0, 0], ["Tl", "4g", 0, 0.3328, 0], ["Tb", "4h", 0, 0.1666, 0.5], ["Ho", "2d", 0, 0.5, 0.5], ["Se", "4i", 0.238, 0, 0.7065], ["Se", "8j", 0.2342, 0.3345, 0.706]], "relaxed_in": "r²SCAN+rVV10", "before_relaxation": {"source": "a calculated one from the Alexandria database", "space_group": "C2/m", "cell": {"a": 7.262, "b": 12.576, "c": 8.142, "beta": 107.31}, "sites": [["Tl", "2a", 0, 0, 0], ["Tl", "4g", 0, 0.3326, 0], ["Tb", "4h", 0, 0.1666, 0.5], ["Ho", "2d", 0, 0.5, 0.5], ["Se", "4i", 0.2371, 0, 0.7048], ["Se", "8j", 0.2336, 0.3344, 0.7042]]}}, "values": {"formation_energy_eV_per_atom": -1.608, "energy_above_hull_meV_per_atom": 0, "band_gap_eV": 1.42, "gap_is_direct": false, "least_direct_gap_eV": 1.93, "density_g_per_cm3": 7.63, "volume_Å3_per_atom": 28.48, "magnetic_order_without_4f_moments": "none", "formation_energy_with_spin_orbit_eV_per_atom": -1.573, "band_gap_with_spin_orbit_eV": 1.36, "least_direct_gap_with_spin_orbit_eV": 1.69, "dimensions_of_bonding": 3, "is_polar": false, "nearest_neighbours_Å": {"Ho–Se": 2.85, "Tb–Se": 2.87, "Tl–Se": 3.28}, "neighbours": {"Tl1": "6 Se (4 at 3.28 and 2 at 3.30 Å) [TlSe₆ octahedron, angles 77 to 103°]", "Tl2": "6 Se (4 at 3.28 and 2 at 3.30 Å) [TlSe₆ octahedron, angles 77 to 102°]", "Tb": "6 Se at 2.87 Å [TbSe₆ octahedron]", "Ho": "6 Se at 2.85 Å [HoSe₆ octahedron]", "Se1": "1 Ho at 2.85 Å, 2 Tb at 2.87 Å and 3 Tl (2 at 3.28 and 1 at 3.30 Å)", "Se2": "1 Ho at 2.85 Å, 2 Tb at 2.87 Å and 3 Tl (2 at 3.28 and 1 at 3.30 Å)"}, "lowest_mixture_of_other_formulas": [{"formula": "TlTbSe2", "space_group": "R-3m", "share_of_atoms": 0.667, "formation_energy_eV_per_atom": -1.609, "structure_is_from": "the Materials Project"}, {"formula": "TlHoSe2", "space_group": "R-3m", "share_of_atoms": 0.333, "formation_energy_eV_per_atom": -1.606, "structure_is_from": "the Materials Project"}], "energy_above_that_mixture_meV_per_atom": 0}, "notes_on_the_results": {"notes": ["Through its 6 Se, each Tl shares edges with 6 Tl, 4 Tb and 2 Ho, and corners with 4 Tb and 2 Ho. Through its 6 Se, Tb shares edges with 6 Tl, 3 Tb and 3 Ho, and corners with 6 Tl. Through its 6 Se, Ho shares edges with 6 Tl and 6 Tb, and corners with 6 Tl.", "The formation energy is relative to hcp Tl, hcp Tb (taken without spin, though weak 5d moments would lower that metal by about 20 meV per atom in r²SCAN with 4f frozen), hcp Ho (taken without spin, though weak 5d moments would lower that metal by about 20 meV per atom in r²SCAN with 4f frozen) and trigonal Se.", "No moments survive from a start with parallel spins.", "The band gap is indirect, from the zone-boundary point k = (0, 0, 0.5) to a point near k = (0.06, 1, −0.09). The least direct gap lies at a point near k = (0, 0.04, 0.5). Here k is in the reciprocal axes of the conventional cell.", "In VASP's r²SCAN, the gap with spin–orbit coupling is 1.42 eV, against 1.48 eV without it."], "on_the_method": {"known_error": "On compounds with a large volume per atom in our tests, it missed measured formation enthalpies by 0.06 eV per atom and volumes by 1.7% on average. Its competing phases and elements may have used any of our builds. Put on one zero, their energies agreed within 0.13 meV per atom in nine of ten, but about one magnetic run in fifty ended in another state."}}, "run_times": {"relaxation_and_ground_state": ["The learned potential PET-OMat, first guess at the structure, which DFT may not use (12 atoms): 14 s on 4 vCPUs (AMD EPYC).", "Our DFT code, r²SCAN+rVV10 single point (12 atoms, 30 k-points, spin-polarised): 30 s on 4 vCPUs (Intel Xeon).", "Our DFT code, r²SCAN+rVV10 relaxation, 2 runs (12 atoms): 13 s (30 k-points, 5 steps) and 16 s (108 k-points, 3 steps) on 16 vCPUs (Intel Xeon).", "Our DFT code, r²SCAN+rVV10 single point with band energies, 3 runs (12 atoms, 30 k-points): from 12 s (bands at 61 k-points) to 18 s (bands at 52 k-points) on 16 vCPUs (Intel Xeon), summing to 46 s."]}}